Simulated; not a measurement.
{"formula": "Si2ON2", "space_group": "Cmc2_1", "property": "relaxed structure and ground state", "method": {"name": "RPBE", "program": "dft", "in_general": "The crystal is relaxed with density functional theory in a plane-wave PAW code, using RPBE, a GGA functional, with spin. DFT starts from a learned potential's guess (PET-MAD or PET-OMat) where that lies near the starting structure, and from the starting structure too where the guess goes far. A few collinear magnetic orders are tried wherever a moment survives, and the relaxation keeps the starting symmetry unless such an order lowers it. All this is at 0 K, for perfectly ordered crystals, without zero-point energy, spin–orbit coupling, a Hubbard U or long-range dispersion forces."}, "structure": {"cell": {"a": 9.011, "b": 5.579, "c": 4.925}, "sites": [["Si", "8b", 0.1771, 0.1502, 0], ["O", "4a", 0, 0.2094, 0.0489], ["N", "8b", 0.2197, 0.1234, 0.6561]], "relaxed_in": "RPBE", "starting_structure": "a measured one from the Crystallography Open Database", "before_relaxation": {"space_group": "Cmc2_1", "cell": {"a": 8.872, "b": 5.492, "c": 4.849}, "sites": [["Si", "8b", 0.1768, 0.1511, 0], ["O", "4a", 0, 0.2127, 0.0515], ["N", "8b", 0.219, 0.1229, 0.6548]]}}, "values": {"volume_Å3_per_atom": 12.38, "density_g_per_cm3": 2.69, "formation_energy_eV_per_atom": -1.449, "band_gap_eV": 4.92, "least_direct_gap_eV": 4.92, "magnetic_order": "none"}, "measured": ["Measured at an unlisted temperature: a = 8.872 Å, b = 5.492 Å and c = 4.849 Å (Sjöberg et al., Acta Crystallographica C, 1991; COD 2000185). The relaxed volume is 4.8% larger. In the measured cell, the relaxed fractional coordinates put every atom within 0.03 Å of its measured place."], "notes_on_the_results": {"notes": ["Relaxed Si₂ON₂: space group Cmc2_1, 10 atoms in the primitive cell, 12.38 Å³ per atom, 2.69 g/cm³", "Neighbours: Si has 1 O at 1.65 Å and 3 N (1 at 1.74 and 2 at 1.75 Å) [SiON₃ tetrahedron]. O has 2 Si at 1.65 Å (151° apart). N has 3 Si (1 at 1.74 and 2 at 1.75 Å). The shortest Si–Si distance is 2.98 Å.", "Formation energy: −1.449 eV per atom, from Si (space group Fd-3m), O₂ molecules and N₂ molecules.", "Magnetism: no moments survive from a start with parallel spins.", "Band gap (RPBE): 4.92 eV, direct, at Γ."]}, "run_times": {"this_calculation": ["RPBE single point, 2 runs (10 atoms): 6 s (72 k-points, spin-polarised) and 9 s (300 k-points) on 4 vCPUs (AMD EPYC).", "RPBE relaxation (10 atoms, 72 k-points, 6 steps): 8 s on 4 vCPUs (AMD EPYC).", "RPBE single point with band energies, 2 runs (10 atoms, 72 k-points): 5 s (bands at 4 k-points) and 13 s (bands at 100 k-points) on 4 vCPUs (AMD EPYC).", "Together these used 2.7 vCPU-minutes."]}}